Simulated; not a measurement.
{"formula": "GaTe", "space_group": "C2/m", "property": "lattice thermal conductivity", "of": {"temperature_K": 300}, "method": {"name": "the phonons' Boltzmann equation with three-phonon, four-phonon and isotope scattering, and wave-like tunnelling between branches, on forces from r²SCAN+rVV10", "program": "The DFT code, phono3py 4.13 and FourPhonon 1.3, with our own scripts for the force constants", "known_error": "In our test of r²SCAN+rVV10 near 300 K on 14 crystals of layers or chains, and none of molecules, it was typically a factor of 1.4 from the measured value, and mostly too high."}, "notes": ["The conductivity is a mean over directions, for the perfect lattice as it is at 0 K, whether or not that survives to this temperature.", "The force constants were fitted to the forces in 118 randomly displaced supercells, with Born charges found by perturbation theory with r²SCAN.", "Across weak bonds the value is the least sure: in three layered crystals, other random supercells moved it by 11 to 24%, and the ratio of the best direction to the worst by up to 37%.", "The strongest bonds set the cubic forces' share, which says little of a loosely held atom.", "The carriers' medians are weighted by the heat that each mode carries, and that of the free path needn't be the product of the other two. These medians follow whichever modes still carry the heat, so more scattering can raise them.", "The carriers' speed along a direction is only its part that way, and the figures that name no direction are of the mean.", "Branches are counted from the lowest at each wavevector.", "The phonons' mesh has 714 wavevectors, and a listed mode's share of the heat is that of all its equivalent wavevectors together. The modes nearest Γ also stand for the longer waves that the mesh misses, so their shares, and those of the lowest frequencies, depend on the mesh.", "Tunnelling between branches is in the conductivity, and is left out of the shares of the heat and of the medians. Tunnelling isn't calculated again for any figure in grains, with one isotope or without four-phonon scattering.", "The grains' walls are taken to scatter every phonon.", "Wavevectors q are in the reciprocal axes of the conventional cell.", "The values leave out spin–orbit coupling.", "The remaining notes are on the crystal's structure and ground state.", "The gap in r²SCAN+rVV10 is typically 20 to 30% too narrow, by our tests."], "values": {"conductivity_W_per_m_K": 5.4, "conductivity_by_axis_W_per_m_K": {"a": 2.2, "b": 10, "c": 2.8}, "principal_conductivities_W_per_m_K": [1.2, 4.8, 10], "isotopically_pure_conductivity_W_per_m_K": 5.5, "conductivity_in_100_nm_grains_W_per_m_K": 2.9, "lattice_thermal_diffusivity_mm2_per_s": 4.1, "isochoric_heat_capacity_MJ_per_m3_K": 1.3, "heat_carriers": {"median_free_path_nm": 66, "median_speed_km_per_s": 1.6, "median_lifetime_ps": 39, "percent_of_heat_capacity_that_carries_half_the_heat": 1.8}, "heat_carriers_along_the_best_direction": {"median_speed_km_per_s": 1.4, "median_lifetime_ps": 32, "percent_of_heat_capacity_that_carries_half_the_heat": 1.9}, "heat_carriers_along_the_worst_direction": {"median_speed_km_per_s": 0.72, "median_lifetime_ps": 57, "percent_of_heat_capacity_that_carries_half_the_heat": 0.41}, "frequency_below_which_heat_is_carried_cm-1": {"50%": 34, "90%": 74}, "percent_of_heat_by_frequency_cm-1": {"0 to 10": 5, "10 to 20": 19, "20 to 30": 21, "30 to 40": 15, "40 to 50": 16, "50 to 60": 7, "60 to 70": 6, "70 to 80": 6, "80 to 90": 3, "over 90": 4}, "percent_of_heat_by_branch": {"1": 15, "2": 26, "3": 23, "4": 8, "5": 5, "6": 3, "7 to 36": 19}, "modes_that_carry_the_most_heat": [{"branch": 3, "at": "q = (0, 1/17, 1/7)", "equivalent_wavevectors": 4, "frequency_cm-1": 21, "speed_km_per_s": 3.4, "lifetime_ps": 180, "percent_of_heat": 3.8}, {"branch": 2, "at": "q = (0, 0, 1/7)", "equivalent_wavevectors": 2, "frequency_cm-1": 7, "speed_km_per_s": 1.9, "lifetime_ps": 1000, "percent_of_heat": 3.6}, {"branch": 3, "at": "q = (0, 1/17, 0)", "equivalent_wavevectors": 2, "frequency_cm-1": 18, "speed_km_per_s": 3.6, "lifetime_ps": 240, "percent_of_heat": 3.4}, {"branch": 2, "at": "q = (1/3, 1/17, 0)", "equivalent_wavevectors": 4, "frequency_cm-1": 15, "speed_km_per_s": 1.9, "lifetime_ps": 250, "percent_of_heat": 2.0}, {"branch": 3, "at": "q = (0, 0, 1/7)", "equivalent_wavevectors": 2, "frequency_cm-1": 16, "speed_km_per_s": 3.4, "lifetime_ps": 140, "percent_of_heat": 1.6}, {"branch": 3, "at": "q = (1/3, 0, 0)", "equivalent_wavevectors": 2, "frequency_cm-1": 17, "speed_km_per_s": 2.7, "lifetime_ps": 130, "percent_of_heat": 1.4}, {"branch": 3, "at": "q = (1/3, 1/17, −1/7)", "equivalent_wavevectors": 4, "frequency_cm-1": 22, "speed_km_per_s": 3.1, "lifetime_ps": 67, "percent_of_heat": 1.4}, {"branch": 3, "at": "q = (1/3, 1/17, 0)", "equivalent_wavevectors": 4, "frequency_cm-1": 26, "speed_km_per_s": 3.1, "lifetime_ps": 52, "percent_of_heat": 1.1}], "heat_capacity_weighted_anharmonic_linewidth_percent_of_frequency": 0.81, "cubic_forces_at_classical_thermal_displacements_percent_of_harmonic": 18, "four_phonon_percent_of_heat_carrying_phonons_scattering": 8, "tunnelling_percent_of_conductivity": 1}, "measured": ["Measured: thermal conductivity 8 W/(m K) (single crystal, 300 K, laser flash)."], "structure": {"cell": {"a": 17.595, "b": 4.084, "c": 10.543, "beta": 105.3}, "sites": [["Ga", "4i", 0.0629, 0, 0.0824], ["Ga", "4i", 0.2604, 0, 0.6986], ["Ga", "4i", 0.3623, 0, 0.583], ["Te", "4i", 0.0409, 0, 0.3253], ["Te", "4i", 0.3395, 0, 0.3249], ["Te", "4i", 0.345, 0, 0.9482]], "relaxed_in": "r²SCAN+rVV10", "starting_structure": "a measured one from the Crystallography Open Database"}, "ground_state": {"method": "r²SCAN+rVV10", "program": "dft", "energy_above_hull_meV_per_atom": 0, "magnetic_order": "none"}, "notes_on_the_results": {"notes": ["The direction of the lowest principal value lies 33° from a.", "The conductivity would be 11% higher without four-phonon scattering, and 9% lower in the relaxation-time approximation.", "Our own correction for the longest sound waves, which phono3py's mesh samples poorly, gives 10% of the conductivity.", "A separate calculation of its harmonic spectrum, by frozen waves, found no imaginary mode at its own wavevectors."]}, "run_times": {"this_property": ["Drawing of randomly displaced supercells: 1 s on 4 vCPUs (Intel Xeon).", "r²SCAN+rVV10 single point, 122 runs: from 9 s (48 atoms, 4 k-points) to 50 s (60 atoms, 18 k-points) on 16 vCPUs (AMD EPYC), summing to 31 min.", "r²SCAN DFPT permittivity and Born charges with their ground state (12 atoms, 60 k-points, 60-point k-mesh for the density and further k-points of its own for the field's response): 92 s on 16 vCPUs (AMD EPYC).", "phono3py and FourPhonon, phonon Boltzmann transport with three-phonon scattering and randomly sampled four-phonon processes, after a fit of force constants to given forces (12 atoms, 714 three-phonon q-points): 5.5 min on 16 vCPUs (AMD EPYC).", "Together these used 10 vCPU-hours."]}}